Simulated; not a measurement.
{"material": "amorphous Hf₅₅Y₄₅ oxide", "family": "amorphous high-κ oxides", "design": {"base": "Hf", "second": "Y", "second_percent": 45, "third": null, "third_percent": 0, "fourth": null, "fourth_percent": 0, "nitrogen": 0}, "nominal_atomic_percent": {"Hf": 19.82, "O": 63.96, "Y": 16.22}, "method": "One cell of this glass, which learned potentials quenched from the melt and DFT then relaxed. One cell's values scatter about the glass's. Springs kept the hot anions from pairing. So fast a quench leaves more disorder than a real glass has, and the composition may really crystallise or unmix. VASP then calculated the cells in r²SCAN+rVV10 at one k-point, without spin. A cell counts as relaxed if no force is over 0.15 eV/Å. A learned potential proposes how the ions follow a strain or a field, and directions in which it slides are pinned. That can leave one cell's modulus a fifth too high. The moduli are Voigt's averages, an upper bound. Neighbours are counted within 1.32 times the cation's usual distance to its three nearest anions, and their means are over the cations. The mean bond length averages each kind of bond's median. The formation energy is from the elements' crystals and molecules, whose runs had their own cutoff and k-meshes, with no correction. The electrons' responses are plain r²SCAN's. The spectrum is of independent electrons on a finer mesh, with the empty bands raised by HSE06's shift. Tauc's line is fitted where α is 30,000 to 200,000 per cm, and no gap is given where it ends well below the cells' lowest transitions. The index is at 633 nm, from ε∞ in a finite field, with that spectrum's dispersion.", "check_against_measurements": {"summary": "Against measurements on dense films and bulk glasses of oxides and oxynitrides, this method's mean error, and its root-mean-square error in a change, were: density 1% low and 5% (45 cases); Young's modulus 18% low and 21% (29 cases); index 1% high and 3% (34 cases); dielectric constant κ 3% low and 37% (76 cases); Tauc gap 13% low and 23% (31 cases, and 1 with no value). Over amorphous materials of all sorts, they were 1% high and 2% for 50 bond lengths, and 1% high and 13% for 53 coordination numbers. No formation energy or thermal conductivity was compared.", "properties": {"density": {"bar": "met", "least_change_taken_as_resolved": "12%"}, "Young's modulus": {"bar": "missed, with an error in a change of 21% (23% among films), against a bar of 11% and 64% for predicting no change", "least_change_taken_as_resolved": "26%"}, "refractive index": {"bar": "missed, with an error in a change of 4.1% among films, against a bar of 3.5% and 19% for predicting no change", "least_change_taken_as_resolved": "7%"}, "dielectric constant κ": {"bar": "missed, with an error in a change of 37% (45% among films), against a bar of 15% and 90% for predicting no change", "least_change_taken_as_resolved": "57%"}, "Tauc gap": {"bar": "missed, with an error in a change of 23%, against a bar of 9% and 39% for predicting no change", "least_change_taken_as_resolved": "26%"}, "mean bond length": {"bar": "missed, with an error in a change of 2.7% among films, against a bar of 2% and 22% for predicting no change", "least_change_taken_as_resolved": "4%"}, "mean coordination number": {"bar": "missed, with an error in a change of 13% (15% among films), against a bar of 10% and 69% for predicting no change", "least_change_taken_as_resolved": "17%"}}}, "atoms_in_the_cell": {"Hf": 19, "O": 62, "Y": 16}, "density_g_per_cm3": 7.707, "youngs_modulus_gpa": 119.883, "mean_coordination": 6.543, "mean_bond_length_angstrom": 2.205, "formation_energy_ev_per_atom": -3.81, "static_dielectric_constant": 19.054, "refractive_index": 2.055, "tauc_gap_ev": 5.458, "bulk_modulus_gpa": 102.766, "shear_modulus_gpa": 45.912, "electronic_dielectric_constant": 4.103, "hse06_gap_between_levels_at_gamma_ev": 5.196, "failures": [], "structure_from_the_learned_potential": {"cubic_cell_side_angstrom": 10.804, "positions_angstrom": {"Hf": [[10.007, 0.259, 9.795], [0.035, 8.278, 7.056], [9.825, 8.856, 1.586], [9.646, 10.662, 4.476], [7.489, 8.393, 6.43], [1.67, 3.968, 2.362], [4.325, 3.194, 7.706], [3.134, 8.389, 8.075], [1.904, 8.453, 3.479], [9.463, 5.29, 8.14], [8.461, 8.311, 9.668], [5.899, 6.427, 8.831], [0.257, 3.295, 10.048], [3.905, 3.973, 0.024], [4.045, 6.367, 2.207], [6.19, 3.8, 2.401], [0.791, 0.705, 1.827], [7.18, 4.995, 5.527], [1.761, 5.294, 7.761]], "O": [[8.697, 1.394, 8.748], [5.559, 5.479, 3.632], [9.332, 9.057, 5.799], [4.132, 9.473, 6.759], [6.013, 10.731, 10.573], [7.92, 5.059, 2.147], [7.341, 2.626, 1.028], [8.402, 4.136, 6.889], [0.097, 6.061, 6.713], [9.647, 1.079, 2.818], [2.752, 10.12, 4.061], [0.286, 0.703, 5.657], [4.28, 7.339, 9.554], [3.993, 3.366, 2.116], [7.772, 6.263, 9.594], [0.074, 4.11, 3.748], [4.582, 2.301, 9.977], [0.386, 5.358, 9.607], [4.404, 0.98, 5.089], [2.623, 5.41, 0.932], [2.786, 4.054, 6.485], [5.579, 4.455, 8.958], [2.005, 2.887, 0.313], [8.474, 6.31, 4.747], [0.152, 3.756, 7.849], [3.719, 7.569, 4.021], [10.187, 7.602, 10.606], [7.526, 3.56, 4.186], [6.054, 1.932, 7.702], [6.403, 6.454, 6.888], [5.283, 10.267, 2.533], [6.636, 10.204, 6.289], [0.349, 9.877, 3.016], [6.489, 8.042, 4.779], [2.773, 0.256, 1.188], [2.94, 4.269, 9.035], [3.294, 6.575, 7.051], [8.45, 9.478, 2.991], [2.736, 7.975, 1.581], [5.42, 3.917, 6.014], [5.422, 7.654, 1.689], [8.16, 7.68, 1.011], [2.475, 5.397, 3.55], [3.6, 9.875, 9.429], [1.719, 2.058, 3.012], [0.936, 7.925, 5.145], [0.672, 1.451, 8.957], [8.614, 10.028, 0.126], [6.034, 1.884, 3.107], [10.343, 1.744, 0.485], [8.543, 1.228, 5.389], [1.556, 9.561, 7.356], [3.384, 1.422, 7.752], [1.416, 7.372, 8.59], [9.819, 9.487, 8.564], [5.349, 5.079, 0.901], [9.013, 3.984, 9.743], [6.755, 8.58, 8.505], [9.039, 7.308, 7.77], [0.4, 10.014, 0.408], [0.075, 7.285, 2.452], [10.728, 4.259, 1.193]], "Y": [[6.416, 1.774, 5.41], [3.891, 1.238, 2.932], [7.084, 2.704, 9.601], [2.718, 1.031, 9.84], [10.614, 6.11, 4.436], [2.44, 0.336, 6.082], [4.446, 9.357, 0.673], [9.118, 5.68, 0.517], [1.441, 7.041, 10.777], [9.248, 3.178, 2.671], [9.883, 2.038, 6.958], [7.115, 0.349, 1.641], [5.54, 10.636, 8.277], [7.189, 7.204, 2.899], [4.909, 9.479, 4.659], [3.897, 5.539, 5.253]]}}, "structure_relaxed_by_dft": {"cubic_cell_side_angstrom": 10.775, "positions_angstrom": {"Hf": [[9.976, 0.261, 9.756], [0.029, 8.254, 7.039], [9.803, 8.834, 1.569], [9.616, 10.614, 4.451], [7.472, 8.344, 6.413], [1.676, 3.958, 2.351], [4.296, 3.187, 7.671], [3.12, 8.381, 8.056], [1.909, 8.426, 3.468], [9.418, 5.268, 8.125], [8.42, 8.291, 9.645], [5.851, 6.421, 8.814], [0.28, 3.293, 10.011], [3.896, 3.965, 0.012], [4.041, 6.345, 2.2], [6.177, 3.799, 2.401], [0.795, 0.695, 1.808], [7.156, 4.98, 5.515], [1.744, 5.286, 7.743]], "O": [[8.658, 1.38, 8.714], [5.552, 5.47, 3.624], [9.305, 9.027, 5.775], [4.115, 9.448, 6.73], [6.033, 10.728, 10.529], [7.92, 5.063, 2.162], [7.337, 2.632, 1.038], [8.37, 4.106, 6.87], [0.082, 6.042, 6.694], [9.575, 1.029, 2.756], [2.747, 10.103, 4.04], [0.281, 0.684, 5.624], [4.234, 7.318, 9.59], [3.974, 3.381, 2.116], [7.737, 6.225, 9.552], [0.075, 4.088, 3.742], [4.575, 2.283, 9.96], [0.362, 5.361, 9.575], [4.388, 0.995, 5.085], [2.612, 5.396, 0.916], [2.768, 4.066, 6.45], [5.5, 4.454, 8.944], [2.01, 2.868, 0.329], [8.455, 6.318, 4.779], [0.15, 3.744, 7.829], [3.716, 7.556, 4.018], [10.155, 7.592, 10.564], [7.508, 3.552, 4.166], [6.034, 1.948, 7.676], [6.37, 6.415, 6.871], [5.287, 10.246, 2.526], [6.636, 10.175, 6.27], [0.348, 9.845, 3.007], [6.454, 7.998, 4.777], [2.774, 0.244, 1.182], [2.868, 4.201, 9.01], [3.35, 6.546, 7.099], [8.426, 9.402, 2.999], [2.738, 7.958, 1.581], [5.399, 3.909, 5.993], [5.418, 7.638, 1.702], [8.126, 7.664, 0.982], [2.471, 5.402, 3.537], [3.616, 9.848, 9.403], [1.699, 2.044, 3.002], [0.948, 7.904, 5.144], [0.668, 1.446, 8.915], [8.61, 10.004, 0.141], [6.009, 1.889, 3.102], [10.336, 1.74, 0.472], [8.529, 1.236, 5.337], [1.542, 9.548, 7.361], [3.384, 1.408, 7.731], [1.408, 7.348, 8.548], [9.773, 9.461, 8.53], [5.343, 5.074, 0.896], [8.992, 3.954, 9.724], [6.702, 8.532, 8.489], [9.0, 7.29, 7.752], [0.422, 9.976, 0.388], [0.091, 7.26, 2.429], [10.709, 4.242, 1.188]], "Y": [[6.404, 1.776, 5.397], [3.879, 1.237, 2.926], [7.056, 2.684, 9.585], [2.711, 1.021, 9.812], [10.589, 6.088, 4.42], [2.428, 0.334, 6.063], [4.449, 9.333, 0.673], [9.099, 5.661, 0.508], [1.446, 7.046, 10.752], [9.224, 3.151, 2.658], [9.854, 2.026, 6.926], [7.119, 0.365, 1.643], [5.528, 10.619, 8.246], [7.19, 7.2, 2.899], [4.909, 9.463, 4.642], [3.906, 5.564, 5.253]]}}, "run_times": ["melt and quench on the learned potential PET-MAD-S 1.6 (with VASP's single points, to correct its pressure), 6 runs (97 to 100 atoms): 3,590 to 10,285 s each on 4 vCPUs (AMD EPYC, Intel Xeon).", "r²SCAN+rVV10 relaxation in VASP, 6 runs (97 to 100 atoms): 322 to 1,553 s each on 16 vCPUs (AMD EPYC).", "r²SCAN response to a field in VASP, 4 runs (97 to 100 atoms): 1,778 to 2,303 s each on 16 vCPUs (AMD EPYC).", "r²SCAN+rVV10 force constants in VASP, 4 runs (97 to 100 atoms): 570 to 921 s each on 16 vCPUs (AMD EPYC, Intel Xeon).", "r²SCAN+rVV10 elastic constants in VASP, 6 runs (97 to 100 atoms): 1,120 to 1,999 s each on 16 vCPUs (AMD EPYC, Intel Xeon).", "HSE06 levels in VASP, 4 runs (97 to 100 atoms): 174 to 496 s each on 16 vCPUs (AMD EPYC, Intel Xeon).", "r²SCAN optical spectrum in VASP, 4 runs (97 to 100 atoms): 530 to 1,240 s each on 16 vCPUs (AMD EPYC, Intel Xeon)."]}